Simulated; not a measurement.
{"formula": "Cs2PbNb6Cl18", "space_group": "R-3", "property": "relaxed structure and formation energy", "method": {"name": "r²SCAN+rVV10", "program": "our DFT code", "known_error": "On compounds with a large volume per atom in our tests, it missed measured formation enthalpies by 0.06 eV per atom and volumes by 1.7% on average. Its competing phases and elements may have used any of our builds. Put on one zero, their energies agreed within 0.13 meV per atom in nine of ten, but about one magnetic run in fifty ended in another state."}, "notes": ["A learned potential took the relaxation's first steps, and DFT finished it. No distortion of lower symmetry was looked for, except any that an order of spins or orbitals brings, so the crystal may be unstable against one.", "The values with spin–orbit coupling rest on a further run, with no atom moved. All the others leave it out. In our tests on six compounds, our DFT code and VASP differed by 0.01 eV per atom on average in the coupling's effect on the formation energy.", "The hull is built from a list of measured and predicted phases of these elements, in the same method. Most of those were relaxed by a learned potential and then loosely by DFT, which in a few left the potential's cell as it was.", "In our tests the cohesive energies of 22 transition metals missed by 0.4 eV per atom on average, and a compound carries its elements' errors in proportion.", "Without spin–orbit coupling, which lowers free atoms of Tl, Pb, Bi and Po, the cohesive energy is too high.", "A label such as Cl1 counts that element's sites, in the structure's order.", "The formation energy is relative to bcc Cs, fcc Pb, bcc Nb and Cl₂ molecules.", "Our list of phases has no other structure of this formula, so none was compared."], "caution": "Some of these results are doubtful; see the notes after them.", "values": {"formation_energy_eV_per_atom": -1.75, "energy_above_hull_meV_per_atom": 0, "cohesive_energy_eV_per_atom": 4.3, "band_gap_eV": 1.19, "gap_is_direct": false, "least_direct_gap_eV": 1.22, "density_g_per_cm3": 4.11, "volume_Å3_per_atom": 24.99, "magnetic_order": "none", "formation_energy_with_spin_orbit_eV_per_atom": -1.739, "band_gap_with_spin_orbit_eV": 1.18, "least_direct_gap_with_spin_orbit_eV": 1.2, "dimensions_of_bonding": 3, "is_polar": false, "nearest_neighbours_Å": {"Nb–Cl": 2.46, "Pb–Cl": 2.88, "Cs–Cl": 3.45}, "neighbours": {"Cs": "12 Cl (3 at 3.45, 6 at 3.62 and 3 at 3.65 Å) [CsCl₁₂ anticuboctahedron]", "Pb": "6 Cl at 2.88 Å [PbCl₆ octahedron]", "Nb": "5 Cl at 2.46 to 2.61 Å and 4 Nb (2 at 2.91 and 2 at 2.92 Å)", "Cl1": "1 Nb at 2.61 Å, 1 Pb at 2.88 Å (Nb–Cl–Pb 133°) and 1 Cs at 3.45 Å", "Cl2": "2 Nb at 2.47 and 2.48 Å (72° apart) and 2 Cs at 3.62 and 3.65 Å", "Cl3": "2 Nb at 2.46 Å (73° apart) and 1 Cs at 3.62 Å"}, "lowest_mixture_of_other_formulas": [{"formula": "CsNb4Cl11", "space_group": "Pmma", "share_of_atoms": 0.808, "formation_energy_eV_per_atom": -1.75, "structure_is_from": "the Materials Project"}, {"formula": "Cs2Nb3Cl9", "space_group": "C2/m", "share_of_atoms": 0.094, "formation_energy_eV_per_atom": -1.854, "structure_is_by_analogy": true}, {"formula": "CsPb2Cl5", "space_group": "I4/mcm", "share_of_atoms": 0.081, "formation_energy_eV_per_atom": -1.71, "structure_is_from": "the Materials Project"}, {"formula": "Pb", "share_of_atoms": 0.017}], "energy_above_that_mixture_meV_per_atom": -23}, "measured": ["Measured at an unlisted temperature: a = 9.471 Å and c = 26.236 Å (Zeitschrift für Kristallographie - New Crystal Structures 216, 187, 2001; COD 8100986). The relaxed volume is 0.7% smaller. In the measured cell, the relaxed fractional coordinates put every atom within 0.03 Å of its measured place.", "Measured: volume 25.16 Å³/atom (293 K, diffraction)."], "structure": {"cell": {"a": 9.451, "c": 26.162}, "sites": [["Cs", "6c", 0, 0, 0.2771], ["Pb", "3a", 0, 0, 0], ["Nb", "18f", 0.0347, 0.1934, 0.5454], ["Cl", "18f", 0.0303, 0.2625, 0.9364], ["Cl", "18f", 0.0405, 0.2286, 0.3924], ["Cl", "18f", 0.0629, 0.2526, 0.166]], "relaxed_in": "r²SCAN+rVV10", "before_relaxation": {"source": "a measured one from the Crystallography Open Database", "space_group": "R-3", "cell": {"a": 9.471, "c": 26.236}, "sites": [["Cs", "6c", 0, 0, 0.277], ["Pb", "3a", 0, 0, 0], ["Nb", "18f", 0.0354, 0.1942, 0.5455], ["Cl", "18f", 0.0276, 0.2608, 0.9365], ["Cl", "18f", 0.0411, 0.228, 0.3929], ["Cl", "18f", 0.0635, 0.2541, 0.1661]]}}, "notes_on_the_results": {"notes": ["Through its 6 Cl, Pb shares corners with 6 Nb. Through its 5 Cl, Nb shares corners with 1 Pb and 4 Nb (Nb–Cl–Nb 72 to 73°). That count leaves out Cs.", "The relaxed crystal is itself among the listed phases, one from the Materials Project, and the Materials Project or the COD lists a sample in its space group.", "No lower state came from starting with parallel or opposed spins.", "The band gap is indirect, from the zone-boundary point k = (0, 0, 1.5) to a point near k = (0.29, −0.19, 0.83). At their nearest, the two edges' k-points lie 0.25 Å⁻¹ apart. The least direct gap lies at the zone-boundary point k = (0, 0, 1.5). Here k is in the reciprocal axes of the conventional cell.", "Spin–orbit coupling narrows the gap in r²SCAN+rVV10 little, if at all. In our tests on such compounds of Pb, Bi or Po, that gap was typically 20 to 30% narrower than HSE06's, which may itself be too wide."]}, "run_times": {"relaxation_and_ground_state": ["Our DFT code, r²SCAN+rVV10 single point, 3 runs (27 atoms): from 10 s (16 k-points, spin-polarised) to 30 s (16 k-points, spin-polarised, light settings) on 16 vCPUs (AMD EPYC), summing to 52 s.", "Our DFT code, r²SCAN+rVV10 single point, 2 runs (27 atoms, 16 k-points): 13 s (light settings) and 15 s on 4 vCPUs (AMD EPYC).", "Our DFT code, r²SCAN+rVV10 relaxation (27 atoms, 16 k-points, 5 steps): 13 s on 16 vCPUs (AMD EPYC).", "Our DFT code, r²SCAN+rVV10 single point with band energies, 3 runs (27 atoms, 16 k-points): from 11 s (bands at 19 k-points) to 16 s (bands at 39 k-points) on 16 vCPUs (AMD EPYC), summing to 39 s.", "Our DFT code, r²SCAN+rVV10+SOC single point with band energies (27 atoms, 16 k-points, bands at 10 k-points): 23 s on 16 vCPUs (AMD EPYC).", "Together these used 36 vCPU-minutes."]}}